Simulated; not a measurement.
{"film": "amorphous In–Sn–Zn oxide (In:Sn:Zn = 1:1:1)", "defect": "one added H", "series": "Added H atoms in amorphous In–Sn–Zn oxide (In:Sn:Zn = 1:1:1), from site to site", "method": "Plane-wave PAW DFT in our DFT code, at the one k-point (¼, ¼, ¼) and at the film's own fixed lattice. r²SCAN found the structures, with the middle of a smooth cutoff at 330 eV in the searches and then at 540 eV. HSE06, DD-PBE0 and HISS are single points at those structures, at 510 eV. DD-PBE0 has 1/ε∞ = 0.256 of exact exchange, by the film's calculated ε∞, and HISS is a double range-separated hybrid. An even number of electrons was relaxed without spin, and then tested for a lower magnetic state in r²SCAN, but in the hybrids only at saddles with a narrow gap. \"HSE06, relaxed\" is no single point, but has each structure converged again in HSE06. At each charge DFT relaxed starting structures about the site, and for a full shell that stayed there a learned potential proposed more. The lowest form at the site was taken, which needn't be the lowest in the cell. Where hops were searched, it then settled, step by step, into any lower minimum that it reaches with its electrons kept, either over less than 0.2 eV or, if that minimum is no hop away, by a way no higher than its lowest hop. Values are for the settled form unless they say otherwise. H was searched throughout one sphere, of radius 3.5 Å about an O, so its forms lie at different places. At +1 it's a hydroxyl. At −1 it was searched as H⁻ on metal, and separately as a hydroxyl beside two electrons that metals trap within 4.2 Å of the H, and a level takes the lower of those in each method unless it says otherwise. That second search mostly began by drawing two metals together as the O between them made way, or by making room for a lone pair on any Sn, Sb or Ge. It had no learned potential, hops or settling, so how fast its form arises is unknown, and charge 0 wasn't started from it. A formation energy has the Fermi level at the conduction edge, counts O from ½O₂ and H from ½H₂ at rest, and has Kumagai and Oba's correction for a charge's images. A level (q/q′) is the Fermi level at which those charges tie. Levels are counted from the same method's conduction edge in the perfect cell, with its atoms at rest, so a negative one is in the gap and a positive one in the band. That edge is at Γ, from a 2×2×2 mesh. Electrons that spread over more than a quarter of the atoms are the band's, and give no value. Atoms' shares and charges, lengths and harmonic wavenumbers are r²SCAN's. A free energy adds the ideal gas and three modes for each atom that comes or goes, and no other change in the film's vibrations or edges. To see whether the glass itself had relaxed, each full shell's form was undone, with any missing O put back in the best of up to 25 holes. A form one hop away wasn't, and may include such a gain. It's the end of one of the lowest few hops, and others may end lower. A metal counts as bonded to O and to H within 2.65 and 2.45 Å for In, 2.6 and 2.35 Å for Sn and 2.5 and 2.25 Å for Zn. A bond to O is broken or made if it passes that by 0.15 Å on both sides. Coordinates are in Å from the O, the vacant site, the H or the middle of two H.", "film's_making": "The film is modelled by 6 cubic and periodic cells of 150 atoms, with no surface and no hydrogen of their own. They're fully oxidised (In at +3, Sn at +4, Zn at +2), so no cation dopes them, and they have no carriers. A learned potential cooled each from a melt, at 30 K/ps from 1,900 to 700 K, at no pressure. Its cations began mixed at random, and cells so small can't show whether they would separate. 1 more of this film's cells was dropped for beginning to crystallise. r²SCAN relaxed the cells to zero pressure, though a cube keeps a shear stress, mostly of 1 to 2 GPa, and aged them: it put a vacancy (neutral, and +2) or a proton at each O, or a hydride beside each metal atom, relaxed, undid that and relaxed again, and kept forms that were over 0.04 eV lower with no O–O or metal–metal bond. A wider search can still find lower ones. A sputtered or ALD film isn't made so, and its structure may differ.", "known_errors": "A random sample of defects was repeated, across some tens of amorphous oxides of In or Sn with various other cations. At the same structures, 34 r²SCAN levels differed in VASP by 0.03 eV, and 70 formation energies by 0.05 (root mean squares; 2 and 4% of the gap). From each method's conduction edge, 136 levels lay on average 0.53 eV higher in r²SCAN than in the RPA with G₀W₀'s edge, and 0.38 higher in HSE06 (20 and 14% of G₀W₀'s gap). DD-PBE0's and HISS's differed from the RPA's by 2 and 4% of it (root mean squares), though their gaps are 19 and 23% wider. None of those was a one-electron level, or that of a hydroxyl's own search. At 16 sites in ten oxides with other cations than In, Ga and Zn, about 50% more starts were added to r²SCAN's search for a hydroxyl at −1. Fourteen kept their energy within 0.05 eV. One came out 0.09 eV higher, and one 0.74 lower, which lowers its level by about a third of r²SCAN's gap. The following tests are of the same methods in amorphous In–Ga–Zn oxides. At 34 sites r²SCAN's search was repeated with twice the effort and another seed. Of their 60 forms, 49 kept their energy within 0.05 eV. Seven came out lower, by up to 0.4 eV (about 30% of r²SCAN's gap), and four higher, by up to 0.75. Forms in five compositions were relaxed again in cells eight times as large, in r²SCAN at the lower cutoff and with no new search. Some bare vacancies then gave their electrons to the band, and fell by 0.4 to 1.5 eV (30% of r²SCAN's gap or more), so the small cell can hold forms that a film wouldn't. They were all three neutral ones whose filled level lay within 0.3 eV of the conduction edge, three of 13 from there to 0.7, and seven of nine at +1 within 0.6, but none of 13 deeper forms. With electrons kept at the defect, 39 levels moved by 0.05 eV (root mean square; 4% of that gap), and 81 formation energies by 0.06, but 20 others, in which more than five atoms move over 0.5 Å, by 0.18 (15%). Those tests were made before the hydroxyl was searched at −1. With about twice the starts its energy stayed within 0.05 eV at 17 of 24 sites, fell at six, by up to 0.3 eV (about 25% of r²SCAN's gap), and rose at one, by 0.4. A site then also starts from the whole cell's other minima, which lowered about one in eight, by a median of 0.3 eV and up to 1.2. Others may be missed by as much. In cells eight times as large, 20 forms with two electrons trapped beside one H were relaxed again too. Five of the nine whose filled level lay over r²SCAN's conduction edge or within 0.3 eV of it gave them to the band, but none of 11 deeper ones. With their electrons kept, their levels moved by 0.05 eV (root mean square; 3% of r²SCAN's gap). With the hydroxyl, 13 r²SCAN levels differed in VASP by 0.02 eV (2% of the gap), and 11 lay on average 0.57 eV over the RPA's, HSE06's 0.36 over, DD-PBE0's 0.04 under and HISS's 0.06 over (19, 12, 1 and 2% of G₀W₀'s gap). The correction for images puts its whole charge at the H, which by a model of two point charges lowers its level by about 0.02 eV.", "lab_check": "Nothing that this method gives for defects in this film has been checked against measurements. Against six measured amorphous oxides with Sn or Mg, HSE06's gaps were on average 31% too narrow, and HISS's and DD-PBE0's 12 and 15% off (root mean squares). What follows is of the same method in oxides of In, Ga and Zn alone. We found no measured thermodynamic level or formation energy of this defect in an amorphous film, so those and their trends with composition are unchecked. r²SCAN and HSE06 make H a shallow donor in crystalline ZnO, In₂O₃ and β-Ga₂O₃, as H or muonium is observed to be, while DD-PBE0 and HISS put its (+1/−1) level 0.3 eV under β-Ga₂O₃'s conduction edge. In dense amorphous InGaZnO₄ each method makes the lowest H⁺ stabler than the lowest H⁻ up to the conduction edge, in all eight cells, and in HSE06 no neutral atom was stable at any of 58 sites, as measured carriers and muons imply. A hydroxyl beside two trapped electrons, which was searched after that check, is stabler than the cell's lowest H⁺ at the edge in one of them in DD-PBE0 and HISS, and in none in r²SCAN or HSE06. With no bar set, H⁻'s filled level there (at the 50 or so sites where it stood out from the valence band) was on average 27% shallower in HSE06 than a measured state that grows with H but may be OH's, and 3 to 6% deeper in HISS and DD-PBE0. Five of hydrogen's harmonic wavenumbers in crystalline ZnO and In₂O₃ were 5.3% from measured ones in r²SCAN (root mean square, with the stretches' anharmonicity taken out), which just misses our bar of 5%. HSE06's gap of amorphous InGaZnO₄ is 21% under measured ones, and DD-PBE0's and HISS's are 8 to 9% over.", "cell": {"atoms": "In20 Sn20 Zn20 O90", "side_Å": 12.39, "film's_density_g/cm³": 6.49}, "site": "cell 6, site 109, an O that was chosen at random, apart from its cell's others", "cell's_gap_eV": {"r²SCAN": 0.93, "HSE06": 1.97, "DD-PBE0": 2.72, "HISS": 2.87, "HSE06, relaxed": 2.05}, "calculated_static_permittivity_in_the_correction": 15.0, "charges": [{"charge": "+1", "starting_structures": "60, of which 7 went to another place or bonding", "hydrogen_is": "a hydroxyl", "hydrogen": [{"nearest_O_Å": 0.982, "next_O_Å": 1.96, "between_those_O_Å": 2.83, "nearest_O's_metals": "Zn at 2.04 Å (4 O), Sn at 2.29 Å (6 O), Sn at 2.32 Å (6 O)", "Bader_charge_e": 0.61}], "from_the_chosen_site_Å": 3.01, "film's_change": {"furthest_move": "O by 0.43 Å", "bonds_made": "1 Sn–O"}, "atoms_within_3.5_Å_xyz": "H 0.00 0.00 0.00; O -0.48 0.30 -0.80; O 0.47 -1.53 1.13; Sn 0.49 -1.08 -2.35; Zn -0.70 2.31 -1.05; Sn -2.60 0.43 0.14; O 2.25 0.70 1.18; Zn -0.56 -0.73 2.56; O -1.79 0.62 2.01; O 2.19 -1.15 -1.26; O -2.37 -1.62 0.06; Sn 2.46 -1.37 0.88; O -0.18 -2.69 -1.38; In -0.75 -3.15 0.67; O -2.16 2.54 0.14", "H's_wavenumbers_cm⁻¹": [3447, 1095, 676], "formation_energy_eV": {"r²SCAN": -1.25, "HSE06": -1.05, "DD-PBE0": -0.73, "HISS": -0.6, "HSE06, relaxed": -0.99}, "of_which_the_images'_correction_in_r²SCAN_eV": 0.09}, {"charge": "0", "searched_without": "any start from the hydroxyl beside trapped electrons, which with one electron may be a form too, and the lowest", "starting_structures": "2, of which 2 gave electrons to the conduction band", "no_form": "r²SCAN found none here, and the hybrids weren't tried."}, {"charge": "−1", "searched_as": "H⁻ on metal", "starting_structures": "45, of which 9 went to another place or bonding and 15 gave electrons to the conduction band", "hydrogen_is": "H on metal", "hydrogen": [{"nearest_O_Å": 2.453, "its_metals": "Zn at 1.76 Å (3 O), In at 1.83 Å (5 O), In at 2.45 Å (6 O)", "Bader_charge_e": -0.47}], "from_the_chosen_site_Å": 2.05, "film's_change": {"furthest_move": "O by 0.54 Å", "move_over_0.5_Å": "1 O and 1 Zn", "bonds_broken": "2 Zn–O", "bonds_made": "1 Sn–O and 1 Zn–O"}, "atoms_within_3.5_Å_xyz": "H 0.00 0.00 0.00; Zn 0.76 -0.63 1.46; In -0.86 -0.42 -1.56; In -2.05 0.88 1.02; O 1.97 0.87 1.17; O -1.75 1.47 -1.13; O -0.97 -0.57 2.32; O -2.41 -0.98 -0.04; O 1.35 -0.75 -2.11; O 1.65 -2.10 0.56; O -0.71 2.34 1.57; O 0.85 2.89 -0.95; O -0.63 -2.54 -1.77; Sn 1.20 2.74 1.18; Zn -2.01 -2.23 1.38; Zn 1.88 0.90 -2.81", "H's_wavenumbers_cm⁻¹": [1710, 816, 766], "highest_filled_Kohn–Sham_level_with_over_8%_on_H,_where_near_or_over_the_valence_edge_eV": {"r²SCAN": -0.84, "HSE06": -1.7, "DD-PBE0": -2.43, "HISS": -2.5, "HSE06, relaxed": -1.82}, "formation_energy_eV": {"r²SCAN": 1.58, "HSE06": 1.49, "DD-PBE0": 1.16, "HISS": 1.13, "HSE06, relaxed": 1.45}, "of_which_the_images'_correction_in_r²SCAN_eV": 0.09, "a_lower_form_one_hop_away": {"hop": "H moves among the metals", "barrier_in_r²SCAN_eV": 0.74, "formation_energy_eV": {"r²SCAN": 1.4, "HSE06": 1.31, "DD-PBE0": 0.97, "HISS": 0.9, "HSE06, relaxed": 1.26}}, "to_add_for_a_free_energy_eV": {"for its H, against 0.05 bar of H₂": {"100 °C": 0.32}}}, {"charge": "−1", "searched_as": "a hydroxyl beside two trapped electrons", "starting_structures": "138, of which 98 gave electrons to the conduction band and 5 went to another place or bonding", "hydrogen_is": "a hydroxyl", "hydrogen": [{"nearest_O_Å": 0.972, "next_O_Å": 1.88, "between_those_O_Å": 2.77, "nearest_O's_metals": "In at 2.06 Å (7 O), Zn at 2.21 Å (5 O), In at 2.26 Å (6 O)", "Bader_charge_e": 0.59}], "trapped_electrons": {"of_the_highest_filled_level": "Sn with 5 O has 22% (and gains 0.80 e)"}, "from_the_chosen_site_Å": 1.97, "film's_change": {"furthest_move": "O by 1.79 Å", "move_over_0.5_Å": "1 O and 1 Zn", "bonds_broken": "1 Sn–O and 1 Zn–O", "bonds_made": "1 In–O and 2 Zn–O"}, "atoms_within_3.5_Å_xyz": "H 0.00 0.00 0.00; O -0.64 -0.71 0.20; O 0.41 1.76 -0.49; O 1.45 -0.11 1.63; In -1.35 -1.37 -1.62; Sn 0.73 1.79 1.64; Zn 0.30 -1.70 1.93; O -1.26 1.46 1.84; O 0.88 -1.88 -1.88; Sn -1.57 1.95 -1.34; In -2.48 -0.15 1.39; Zn 1.46 -0.21 -2.47; O -0.39 0.41 -2.91; O 1.10 -3.10 0.81; O -1.48 -1.57 2.68; In 2.29 2.27 -1.32; O -2.94 -1.87 0.21", "H's_wavenumbers_cm⁻¹": [3551, 1101, 679], "trapped_electrons'_Kohn–Sham_level_eV": {"r²SCAN": 0.37, "HSE06": 0.06, "DD-PBE0": -0.57, "HISS": -0.19, "HSE06, relaxed": -0.4}, "formation_energy_eV": {"r²SCAN": 1.64, "HSE06": 1.54, "DD-PBE0": 1.26, "HISS": 1.55, "HSE06, relaxed": 1.42}, "of_which_the_images'_correction_in_r²SCAN_eV": 0.08, "to_add_for_a_free_energy_eV": {"for its H, against 0.05 bar of H₂": {"100 °C": 0.45}}, "relaxed_at_+1,_in_r²SCAN_at_the_lower_cutoff": {"over_the_form_given_at_+1_eV": 0.86, "film's_furthest_atom_from_its_first_place_Å": 0.51}}], "level_(+1/−1)_from_the_conduction_edge_eV": {"r²SCAN": 1.41, "HSE06": 1.27, "DD-PBE0": 0.94, "HISS": 0.87, "HSE06, relaxed": 1.21}, "that_level_with_each_form_at_−1_eV": {"searched as H⁻ on metal": {"r²SCAN": 1.41, "HSE06": 1.27, "DD-PBE0": 0.94, "HISS": 0.87, "HSE06, relaxed": 1.22}, "searched as a hydroxyl beside two trapped electrons": {"r²SCAN": 1.44, "HSE06": 1.29, "DD-PBE0": 0.99, "HISS": 1.07, "HSE06, relaxed": 1.21}}, "that_level_with_the_lower_forms_one_hop_away_eV": {"r²SCAN": 1.33, "HSE06": 1.18, "DD-PBE0": 0.85, "HISS": 0.75, "HSE06, relaxed": 1.12}, "stable_charge_at_the_conduction_edge,_before_any_hop": {"r²SCAN": "+1", "HSE06": "+1", "DD-PBE0": "+1", "HISS": "+1", "HSE06, relaxed": "+1"}, "those_methods_agree_on_it": true, "notes": ["In the second form at −1, in r²SCAN, HSE06 and HISS, the highest filled level lies over the conduction edge or within 0.3 eV of it, so in a larger cell the band may take its electrons."], "note_on_the_runs": "A run of rough relaxations has up to four, with the time of all and the steps of the longest.", "run_times": ["rough r²SCAN relaxations of a search, in our DFT code, 70 runs (150 to 151 atoms): 65 to 2,640 s each on 4 vCPUs (AMD EPYC, Intel Xeon).", "relaxations with a learned potential, and not DFT, 2 runs (151 atoms): 6 to 7 s each on one shared H100.", "r²SCAN relaxation and single point, in our DFT code, 6 runs (150 to 151 atoms): 212 to 837 s each on 8 vCPUs (Intel Xeon).", "single points in HSE06, DD-PBE0, HISS, with the search for lower states, in our DFT code, 4 runs (150 to 151 atoms): 40 to 69 s each on one H100.", "HSE06 relaxation and single point, in our DFT code, 4 runs (150 to 151 atoms): 24 to 32 s each on one H100.", "r²SCAN force constants by finite differences, in our DFT code, 3 runs (151 atoms): 371 to 596 s each on 8 vCPUs (AMD EPYC, Intel Xeon).", "the molecule H₂ in each method, in our DFT code (2 atoms): 73 s on one H200.", "single points in r²SCAN, HSE06, DD-PBE0, HISS, with the search for lower states, in our DFT code (150 atoms): 102 s on one H100.", "single points in HSE06, with the search for lower states, in our DFT code (150 atoms): 49 s on one H100."]}